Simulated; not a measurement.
{"formula": "Pd2CuAg3", "space_group": "P-1", "property": "plasma frequency and Fermi velocity", "method": {"name": "r²SCAN", "program": "The DFT code and BoltzTraP2 26.3.1", "known_error": "In our tests on 28 metals, its plasma frequencies missed the measured ones by 13% in the median and were mostly too high, most of all in the magnets Fe and FeSn, at 1.7 and 2.6 times the measured."}, "notes": ["BoltzTraP2 interpolated the bands from 12826 irreducible k-points. The sums over the Fermi surface are at 300 K, without spin–orbit coupling. The plasma frequency is Drude's, unscreened. All electrons are taken to have one mean free path λ, which isn't calculated. Correlations that make electrons heavier are left out."], "structure": {"cell": {"a": 4.846, "b": 6.317, "c": 6.834, "alpha": 111.75, "beta": 90.56, "gamma": 105.22}, "sites": [["Pd", "2i", 0.0566, 0.3843, 0.2997], ["Pd", "2i", 0.2927, 0.6206, 0.0386], ["Cu", "2i", 0.3769, 0.3863, 0.6306], ["Ag", "2i", 0.1274, 0.1291, 0.8755], ["Ag", "2i", 0.2057, 0.8713, 0.4554], ["Ag", "2i", 0.4652, 0.1376, 0.2171]], "relaxed_in": "r²SCAN", "starting_structure": "a calculated one from the Alexandria database"}, "values": {"plasma_frequency_eV": 6.24, "rms_fermi_velocity_1e5_m_per_s": 8.86, "resistivity_times_mean_free_path_1e-16_ohm_m2": 11.5, "lowest_plasma_frequency_eV": 6.18, "highest_plasma_frequency_eV": 6.32, "resistivity_times_mean_free_path_along_best_axis_1e-16_ohm_m2": 10.8, "resistivity_times_mean_free_path_along_worst_axis_1e-16_ohm_m2": 12.2}, "ground_state": {"method": "r²SCAN", "program": "dft", "energy_above_hull_meV_per_atom": 56, "magnetic_order": "none"}, "notes_on_the_results": {"notes": ["The plasma frequency is 6.32 eV at 8° from [11−1], 6.21 at 13° from [111] and 6.18 at 17° from [1−10], with a root mean square of 6.24. On their own k-mesh, these sums have 0.29 states per eV and atom at the Fermi level.", "The resistivity times λ is 10.8 × 10⁻¹⁶ Ω m² at 13° from c, 11.5 at 7° from a and 12.2 at 12° from the normal to the ac plane, with a harmonic mean of 11.5."]}, "run_times": {"this_property": ["r²SCAN single point with band energies, 32 runs (12 atoms, 240 k-points): from 16 s (bands at 211 k-points) to 60 s (bands at 748 k-points) on 16 vCPUs, summing to 20 min.", "BoltzTraP2, band interpolation and Boltzmann transport, 3 runs (12 atoms, 7 bands): from 11 s (211 irreducible k-points) to 18 s (1,681 irreducible k-points) on 4 vCPUs (AMD EPYC), summing to 41 s.", "BoltzTraP2, band interpolation and Boltzmann transport, 2 runs (12 atoms, 7 bands): 46 s (4,484 irreducible k-points) and 7.4 min (12,826 irreducible k-points) on 32 vCPUs.", "Together these used 9.8 vCPU-hours."]}}